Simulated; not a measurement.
{"series": "Rh(MeCp)* + H* → Rh* + MeCpH* (MeCpH is 1-methylcyclopentadiene, C6H8) (MeCp is methylcyclopentadienyl, C6H7), on the clean faces of conductors", "what_changes": "the face", "about": "These values are gathered from the members' own records, and the series may have further members that aren't given here. A pair of members is compared in the methods that have both. The methods disagree on it if two put it in opposite orders, each by more than any stated margin, and it's otherwise too close to tell if one is within that margin. Signs are counted likewise. A percentage is null where the mean size is within the margin. Agreement between methods doesn't show that they're right.", "quantities": [{"quantity": "the reaction's energy, in eV", "methods_and_checks": ["Plane-wave PAW DFT. rev-vdW-DF2 made the structures and vibrations, from starts that learned potentials proposed, and r²SCAN+rVV10, optB88-vdW and RPBE are single points on those structures. optB88-vdW is close kin to rev-vdW-DF2, so their agreement shows little, and RPBE has no dispersion, so it binds large fragments too weakly. A star marks what is adsorbed. Each fragment is alone in its cell on a clean face, where a film that grows is crowded and rough. Energies are electronic, with no zero-point energy unless they say so. Against 9 binding energies of H, O and small molecules on Ru, Rh and Ir, derived from measurements, the mean absolute error was 0.33 eV (29% of the mean size) in rev-vdW-DF2, 0.49 (43%) in r²SCAN+rVV10, 0.33 (29%) in optB88-vdW and 0.29 (25%) in RPBE. In rev-vdW-DF2, all of them were too strong. RPBE's error is mostly that of NH₃ and two alkanes, which it binds too weakly or not at all. In rev-vdW-DF2, 7 differences between them of over 0.2 eV (0.61 on average) were 25% off, and 100% had the right sign. So rev-vdW-DF2 missed our pass mark (0.2 eV and 25%, with differences under 50% off and 85% right in sign). Trends between faces are barely tested. No measured case had a halogen, a precursor or a large ligand, or was on Mo or a compound. In all 26 whole reactions that were checked against tabulated enthalpies (of metal halides, carbonyls and RuO₄), all four methods put the way from the gaseous precursor to the film too far uphill, by a mean 1.6 to 1.9 eV a molecule (47% to 57% of the mean size). Their spread doesn't show this error, and how it's shared among the steps is unknown."], "members": [{"member": "Rh(100)", "note": "Rh(MeCp)* has a ligand that touches its Rh only by another atom than the usual C, which is 3.08 Å away. Rh(MeCp)* has a ring that lies on the slab, and holds its Rh by only one carbon, so it's well on the way to splitting.", "rev-vdW-DF2": 0.58, "r²SCAN+rVV10": 0.71, "optB88-vdW": 0.5, "RPBE": 0.36}, {"member": "Rh(111)", "rev-vdW-DF2": 0.74, "r²SCAN+rVV10": 0.77, "optB88-vdW": 0.73, "RPBE": 1.34}, {"member": "Rh(211)", "note": "Rh(MeCp)* has a ring that lies on the slab, and holds its Rh by only one carbon, so it's well on the way to splitting.", "rev-vdW-DF2": 0.38, "r²SCAN+rVV10": 0.47, "optB88-vdW": 0.29, "RPBE": 0.3}], "agreement": {"margin": 0.05, "all methods but RPBE": {"on_each_member's_sign": {"agree": 3, "disagree": 0}, "on_each_pair's_order": {"agree": 3, "disagree": 0}}, "all methods": {"on_each_member's_sign": {"agree": 3, "disagree": 0}, "on_each_pair's_order": {"agree": 3, "disagree": 0}}, "r²SCAN+rVV10 against rev-vdW-DF2": {"on_each_member's_sign": {"agree": 3, "disagree": 0}, "on_each_pair's_order": {"agree": 3, "disagree": 0}, "mean_difference": 0.0833, "mean_absolute_difference_as_percent_of_the_mean_size": 14.7, "mean_absolute_difference_in_changes_between_members_as_percent_of_their_mean_size": 27.8}, "optB88-vdW against rev-vdW-DF2": {"on_each_member's_sign": {"agree": 3, "disagree": 0}, "on_each_pair's_order": {"agree": 3, "disagree": 0}, "mean_difference": -0.06, "mean_absolute_difference_as_percent_of_the_mean_size": 10.6, "mean_absolute_difference_in_changes_between_members_as_percent_of_their_mean_size": 22.2}, "RPBE against rev-vdW-DF2": {"on_each_member's_sign": {"agree": 3, "disagree": 0}, "on_each_pair's_order": {"agree": 3, "disagree": 0}, "mean_difference": 0.1, "mean_absolute_difference_as_percent_of_the_mean_size": 52.9, "mean_absolute_difference_in_changes_between_members_as_percent_of_their_mean_size": 227.8}}}, {"quantity": "the barrier, as the rise from the reactants to the highest of them, the top and the products, in eV", "methods_and_checks": ["Plane-wave PAW DFT. rev-vdW-DF2 made the structures and vibrations, from starts that learned potentials proposed, and r²SCAN+rVV10, optB88-vdW and RPBE are single points on those structures. optB88-vdW is close kin to rev-vdW-DF2, so their agreement shows little, and RPBE has no dispersion, so it binds large fragments too weakly. A star marks what is adsorbed. Each fragment is alone in its cell on a clean face, where a film that grows is crowded and rough. Energies are electronic, with no zero-point energy unless they say so. Against 15 barriers of small molecules on Ru, Rh, Ir and NiAl, derived from measurements (three are those of functionals that match molecular beams, one of them RPBE), the mean absolute error was 0.41 eV (46% of the mean size) in rev-vdW-DF2, 0.50 (55%) in r²SCAN+rVV10, 0.35 (39%) in optB88-vdW and 0.16 (18%) in RPBE. On average rev-vdW-DF2 put the 7 from the gas 0.56 eV (77%) too low, the 5 splittings on the surface 0.29 eV (31%) too low and the 3 recombinations 0.28 eV (22%) too high. In rev-vdW-DF2, 29 differences between them of over 0.2 eV (0.87 on average) were 58% off, and 86% had the right sign. So rev-vdW-DF2 missed our pass mark (0.2 eV and 25%, with differences under 50% off and 85% right in sign). RPBE met it. Trends between faces are barely tested. No measured case had a halogen, a precursor or a large ligand, or was on Mo or a silicide. In all 26 whole reactions that were checked against tabulated enthalpies (of metal halides, carbonyls and RuO₄), all four methods put the way from the gaseous precursor to the film too far uphill, by a mean 1.6 to 1.9 eV a molecule (47% to 57% of the mean size). Their spread doesn't show this error, and how it's shared among the steps is unknown."], "members": [{"member": "Rh(100)", "note": "Rh(MeCp)* has a ligand that touches its Rh only by another atom than the usual C, which is 3.08 Å away. Rh(MeCp)* has a ring that lies on the slab, and holds its Rh by only one carbon, so it's well on the way to splitting. ", "r²SCAN+rVV10": 1.56, "optB88-vdW": 1.41, "RPBE": 1.29}, {"member": "Rh(111)", "rev-vdW-DF2": 1.19, "r²SCAN+rVV10": 1.19, "optB88-vdW": 1.3, "RPBE": 1.94}, {"member": "Rh(211)", "note": "Rh(MeCp)* has a ring that lies on the slab, and holds its Rh by only one carbon, so it's well on the way to splitting. ", "r²SCAN+rVV10": 1.55, "optB88-vdW": 1.45, "RPBE": 1.66}]}]}